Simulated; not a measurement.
{"series": "Responses to fields and strains: GaN with n Ca on cation sites and n Si on cation sites, in a cell of 48 formula units, as a film at 0% strain", "what_changes": "the number n", "about": "These values are gathered from the members' own records, and the series may have further members that aren't given here. A pair of members is compared in the methods that have both. The methods disagree on it if two put it in opposite orders, each by more than any stated margin, and it's otherwise too close to tell if one is within that margin. Signs are counted likewise. A percentage is null where the mean size is within the margin. Agreement between methods doesn't show that they're right.", "quantities": [{"quantity": "the wurtzite phase's static permittivity along c", "methods_and_checks": ["DFT, for one domain at 0 K, from structures that the learned potential PET-MAD proposed. Each functional has its own relaxations. Against measurements, the static permittivity of stress-free cells in r²SCAN+rVV10 had errors of +0 to +1% (2 values) in GaN."], "members": [{"member": "n = 0 (Ga48N48)", "r²SCAN+rVV10": 10.54, "r²SCAN": 10.63, "PBEsol": 11.19, "LDA": 10.7}, {"member": "n = 4 (Ga40Ca4Si4N48)", "r²SCAN+rVV10": 11.01, "r²SCAN": 11.1, "PBEsol": 11.7, "LDA": 11.25}, {"member": "n = 8 (Ga32Ca8Si8N48)", "r²SCAN+rVV10": 11.9, "r²SCAN": 12.22, "PBEsol": 12.59, "LDA": 12.0}], "agreement": {"margin": 0.05, "all methods": {"on_each_member's_sign": {"agree": 3, "disagree": 0}, "on_each_pair's_order": {"agree": 3, "disagree": 0}}, "r²SCAN against r²SCAN+rVV10": {"on_each_member's_sign": {"agree": 3, "disagree": 0}, "on_each_pair's_order": {"agree": 3, "disagree": 0}, "mean_difference": 0.167, "mean_absolute_difference_as_percent_of_the_mean_size": 1.5, "mean_absolute_difference_in_changes_between_members_as_percent_of_their_mean_size": 16.9}, "PBEsol against r²SCAN+rVV10": {"on_each_member's_sign": {"agree": 3, "disagree": 0}, "on_each_pair's_order": {"agree": 3, "disagree": 0}, "mean_difference": 0.677, "mean_absolute_difference_as_percent_of_the_mean_size": 6.1, "mean_absolute_difference_in_changes_between_members_as_percent_of_their_mean_size": 2.9}, "LDA against r²SCAN+rVV10": {"on_each_member's_sign": {"agree": 3, "disagree": 0}, "on_each_pair's_order": {"agree": 3, "disagree": 0}, "mean_difference": 0.167, "mean_absolute_difference_as_percent_of_the_mean_size": 1.5, "mean_absolute_difference_in_changes_between_members_as_percent_of_their_mean_size": 10.3}}}, {"quantity": "the wurtzite phase's e33, in C/m²", "methods_and_checks": ["DFT, for one domain at 0 K, from structures that the learned potential PET-MAD proposed. Each functional has its own relaxations. This quantity wasn't checked against measurements in GaN."], "members": [{"member": "n = 0 (Ga48N48)", "r²SCAN+rVV10": 0.79, "r²SCAN": 0.73, "PBEsol": 0.75, "LDA": 0.81}, {"member": "n = 4 (Ga40Ca4Si4N48)", "r²SCAN+rVV10": 0.8, "r²SCAN": 0.73, "PBEsol": 0.77, "LDA": 0.84}, {"member": "n = 8 (Ga32Ca8Si8N48)", "r²SCAN+rVV10": 0.74, "r²SCAN": 0.59, "PBEsol": 0.76, "LDA": 0.9}], "agreement": {"margin": 0.015, "all methods": {"on_each_member's_sign": {"agree": 3, "disagree": 0}, "on_each_pair's_order": {"agree": 0, "disagree": 2, "too_close_to_tell": 1}}, "r²SCAN against r²SCAN+rVV10": {"on_each_member's_sign": {"agree": 3, "disagree": 0}, "on_each_pair's_order": {"agree": 2, "disagree": 0, "too_close_to_tell": 1}, "mean_difference": -0.0933, "mean_absolute_difference_as_percent_of_the_mean_size": 12.0, "mean_absolute_difference_in_changes_between_members_as_percent_of_their_mean_size": 150.0}, "PBEsol against r²SCAN+rVV10": {"on_each_member's_sign": {"agree": 3, "disagree": 0}, "on_each_pair's_order": {"agree": 0, "disagree": 0, "too_close_to_tell": 3}, "mean_difference": -0.0167, "mean_absolute_difference_as_percent_of_the_mean_size": 3.9, "mean_absolute_difference_in_changes_between_members_as_percent_of_their_mean_size": 100.0}, "LDA against r²SCAN+rVV10": {"on_each_member's_sign": {"agree": 3, "disagree": 0}, "on_each_pair's_order": {"agree": 0, "disagree": 2, "too_close_to_tell": 1}, "mean_difference": 0.0733, "mean_absolute_difference_as_percent_of_the_mean_size": 9.4, "mean_absolute_difference_in_changes_between_members_as_percent_of_their_mean_size": 233.3}}}, {"quantity": "the wurtzite phase's d33 with its plane clamped, in pm/V", "methods_and_checks": ["DFT, for one domain at 0 K, from structures that the learned potential PET-MAD proposed. Each functional has its own relaxations. This quantity wasn't checked against measurements in GaN."], "members": [{"member": "n = 0 (Ga48N48)", "r²SCAN+rVV10": 1.96, "r²SCAN": 1.82, "PBEsol": 1.96, "LDA": 1.98}, {"member": "n = 4 (Ga40Ca4Si4N48)", "r²SCAN+rVV10": 2.32, "r²SCAN": 2.16, "PBEsol": 2.39, "LDA": 2.44}, {"member": "n = 8 (Ga32Ca8Si8N48)", "r²SCAN+rVV10": 2.56, "r²SCAN": 2.07, "PBEsol": 2.8, "LDA": 3.06}], "agreement": {"margin": 0.05, "all methods": {"on_each_member's_sign": {"agree": 3, "disagree": 0}, "on_each_pair's_order": {"agree": 2, "disagree": 1}}, "r²SCAN against r²SCAN+rVV10": {"on_each_member's_sign": {"agree": 3, "disagree": 0}, "on_each_pair's_order": {"agree": 2, "disagree": 1}, "mean_difference": -0.263, "mean_absolute_difference_as_percent_of_the_mean_size": 11.5, "mean_absolute_difference_in_changes_between_members_as_percent_of_their_mean_size": 58.3}, "PBEsol against r²SCAN+rVV10": {"on_each_member's_sign": {"agree": 3, "disagree": 0}, "on_each_pair's_order": {"agree": 3, "disagree": 0}, "mean_difference": 0.103, "mean_absolute_difference_as_percent_of_the_mean_size": 4.5, "mean_absolute_difference_in_changes_between_members_as_percent_of_their_mean_size": 40.0}, "LDA against r²SCAN+rVV10": {"on_each_member's_sign": {"agree": 3, "disagree": 0}, "on_each_pair's_order": {"agree": 3, "disagree": 0}, "mean_difference": 0.213, "mean_absolute_difference_as_percent_of_the_mean_size": 9.4, "mean_absolute_difference_in_changes_between_members_as_percent_of_their_mean_size": 80.0}}}, {"quantity": "the wurtzite phase's thickness coupling kt², in %", "methods_and_checks": ["DFT, for one domain at 0 K, from structures that the learned potential PET-MAD proposed. Each functional has its own relaxations. This quantity wasn't checked against measurements in GaN."], "members": [{"member": "n = 0 (Ga48N48)", "r²SCAN+rVV10": 1.6, "r²SCAN": 1.4, "PBEsol": 1.5, "LDA": 1.7}, {"member": "n = 4 (Ga40Ca4Si4N48)", "r²SCAN+rVV10": 1.9, "r²SCAN": 1.6, "PBEsol": 1.8, "LDA": 2.0}, {"member": "n = 8 (Ga32Ca8Si8N48)", "r²SCAN+rVV10": 1.8, "r²SCAN": 1.1, "PBEsol": 1.9, "LDA": 2.5}], "agreement": {"margin": 0.15, "all methods": {"on_each_member's_sign": {"agree": 3, "disagree": 0}, "on_each_pair's_order": {"agree": 1, "disagree": 2}}, "r²SCAN against r²SCAN+rVV10": {"on_each_member's_sign": {"agree": 3, "disagree": 0}, "on_each_pair's_order": {"agree": 1, "disagree": 1, "too_close_to_tell": 1}, "mean_difference": -0.4, "mean_absolute_difference_as_percent_of_the_mean_size": 22.6, "mean_absolute_difference_in_changes_between_members_as_percent_of_their_mean_size": 166.7}, "PBEsol against r²SCAN+rVV10": {"on_each_member's_sign": {"agree": 3, "disagree": 0}, "on_each_pair's_order": {"agree": 2, "disagree": 0, "too_close_to_tell": 1}, "mean_difference": -0.0333, "mean_absolute_difference_as_percent_of_the_mean_size": 5.7, "mean_absolute_difference_in_changes_between_members_as_percent_of_their_mean_size": 66.7}, "LDA against r²SCAN+rVV10": {"on_each_member's_sign": {"agree": 3, "disagree": 0}, "on_each_pair's_order": {"agree": 2, "disagree": 0, "too_close_to_tell": 1}, "mean_difference": 0.3, "mean_absolute_difference_as_percent_of_the_mean_size": 17.0, "mean_absolute_difference_in_changes_between_members_as_percent_of_their_mean_size": 200.0}}}, {"quantity": "the wurtzite phase's C33, in GPa", "methods_and_checks": ["DFT, for one domain at 0 K, from structures that the learned potential PET-MAD proposed. Each functional has its own relaxations. Against measurements, the stiffness of stress-free cells in r²SCAN+rVV10 had errors of −2 to +5% (5 values) in GaN."], "members": [{"member": "n = 0 (Ga48N48)", "r²SCAN+rVV10": 404.0, "r²SCAN": 399.0, "PBEsol": 382.0, "LDA": 409.0}, {"member": "n = 4 (Ga40Ca4Si4N48)", "r²SCAN+rVV10": 343.0, "r²SCAN": 339.0, "PBEsol": 324.0, "LDA": 346.0}, {"member": "n = 8 (Ga32Ca8Si8N48)", "r²SCAN+rVV10": 289.0, "r²SCAN": 282.0, "PBEsol": 273.0, "LDA": 293.0}], "agreement": {"margin": 1.5, "all methods": {"on_each_member's_sign": {"agree": 3, "disagree": 0}, "on_each_pair's_order": {"agree": 3, "disagree": 0}}, "r²SCAN against r²SCAN+rVV10": {"on_each_member's_sign": {"agree": 3, "disagree": 0}, "on_each_pair's_order": {"agree": 3, "disagree": 0}, "mean_difference": -5.33, "mean_absolute_difference_as_percent_of_the_mean_size": 1.5, "mean_absolute_difference_in_changes_between_members_as_percent_of_their_mean_size": 2.6}, "PBEsol against r²SCAN+rVV10": {"on_each_member's_sign": {"agree": 3, "disagree": 0}, "on_each_pair's_order": {"agree": 3, "disagree": 0}, "mean_difference": -19.0, "mean_absolute_difference_as_percent_of_the_mean_size": 5.5, "mean_absolute_difference_in_changes_between_members_as_percent_of_their_mean_size": 5.2}, "LDA against r²SCAN+rVV10": {"on_each_member's_sign": {"agree": 3, "disagree": 0}, "on_each_pair's_order": {"agree": 3, "disagree": 0}, "mean_difference": 4.0, "mean_absolute_difference_as_percent_of_the_mean_size": 1.2, "mean_absolute_difference_in_changes_between_members_as_percent_of_their_mean_size": 1.7}}}]}